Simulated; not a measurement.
{"formula": "InPuSnCl6", "space_group": "P4_2nm", "property": "Mössbauer parameters", "of": {"nucleus": "119Sn"}, "method": {"name": "r²SCAN", "program": "dft", "known_error": "In our tests its isomer shifts missed 27 measured ones by 0.12 mm/s on average, and its splittings were typically a quarter off, and too large for tin(II)."}, "notes": ["The parameters are for atoms at rest. Velocities are for the γ ray of 23.87 keV. They are calculated without the U, on the structure and in the magnetic order that r²SCAN+U gave. The splitting has the sign of eQVzz, for the excited level's tabulated quadrupole moment Q of −132 mb (Stone, IAEA, INDC(NDS)-0833, 2021).", "The hyperfine field rests on the calculated magnetic order, leaves out its orbital and dipolar parts, and isn't given as a value. At Sb in Pd₂MnSb it was 15% too large (Phys. Rev. C 13, OSTI 7362589).", "The isomer shift is against CaSnO₃ or SnO₂, from the density at the nucleus by a straight line that is fitted to the measured shifts of 27 sites. How well it ranks similar crystals hasn't been tested.", "Spin–orbit coupling is left out, which can move the gradients at and beside In, Pu and Sn. In our tests it moved some heavy elements' by next to nothing, and Bi's in Bi₂Se₃ by over half.", "The gradients are those of the magnetic state, whose order, uneven filling of the orbitals or slight distortion can give a site a gradient or an asymmetry that the structure's symmetry forbids.", "The remaining notes are on the crystal's structure and ground state.", "r²SCAN+U can choose the wrong magnetic order, or give one to a crystal that really has none."], "caution": "The crystal's structure or ground state is in some doubt; see the notes after the results.", "values": {"sites": {"Sn": {"isomer_shift_mm_per_s": 4.37, "quadrupole_splitting_mm_per_s": 0.18, "Vzz_1e21_V_per_m2": -2.1, "asymmetry": 0.58, "Vzz_axis": "along c", "contact_hyperfine_field_T": null}}}, "structure": {"cell": {"a": 6.809, "c": 13.117}, "sites": [["In", "2a", 0, 0, 0], ["Pu", "2a", 0, 0, 0.3339], ["Sn", "2a", 0, 0, 0.6684], ["Cl", "4c", 0.1794, 0.1794, 0.496], ["Cl", "4c", 0.2032, 0.2032, 0.1873], ["Cl", "4c", 0.2151, 0.2151, 0.8185]], "relaxed_in": "r²SCAN+U (U = 1 eV on Pu)", "starting_structure": "a calculated one from the Alexandria database"}, "ground_state": {"method": "r²SCAN+U", "program": "dft", "energy_above_hull_meV_per_atom": 82, "magnetic_order": "ferromagnetic", "kind_of_order_is_decided_in_this_method": false}, "notes_on_the_results": {"notes": ["At Sn the calculation gives a contact hyperfine field of −7.3 T, counted as positive along the crystal's net spin moment.", "By Löwdin's projections, Sn's valence shell holds 1.94 s and 1.23 p electrons, of which the p orbital along the axis of Vzz holds 0.42 electrons, and the two across it 0.41 each on average. These counts move charge from anions to cations, so they compare only between sites with like neighbours, and to about 0.03 electron. In our tests an imbalance of under 0.2 electron followed the gradient poorly. In a few test crystals an s electron was worth about +3.6 mm/s of shift, and a p electron −0.4.", "The remaining notes are on the crystal's structure and ground state.", "The ground state's moments on plutonium are the spins alone, without the orbital moments that spin–orbit coupling brings. The real moments on plutonium, and their order, may be quite different, or they may vanish.", "The magnetic order is undecided, since the lowest states are too close to rank with confidence.", "The gap depends on the order: in r²SCAN+U and on the same k-points, another state, with opposed spins and no net moment, has a gap that is 0.10 eV wider.", "The electrons with a U may settle in several states, and this is the lowest that a search found in this cell."]}, "run_times": {"this_property": ["r²SCAN single point (18 atoms, 16 k-points, spin-polarised): 97 s on 4 vCPUs (Intel Xeon).", "r²SCAN single point, 2 runs (18 atoms, 64 k-points, spin-polarised): 72 to 80 s each on 16 vCPUs (Intel Xeon).", "r²SCAN single point with electric field gradients (18 atoms, 64 k-points, spin-polarised): 54 s on 16 vCPUs (Intel Xeon).", "Together these used 61 vCPU-minutes."]}}